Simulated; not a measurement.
{"formula": "Ba2HgTeO6", "space_group": "C2/m", "property": "refractive index and optical absorption", "method": {"name": "r²SCAN by independent particles, moved to HSE06's gap, without excitons, local fields, phonons or spin–orbit coupling", "program": "dft", "known_error": "In our tests on 54 crystals with direct gaps over 1.2 eV, it missed the refractive index measured below the gap by 3% on average, while Abbe numbers were about a quarter too high, and absorption near the edge was often only half the measured."}, "notes": ["If p, d or f levels of Hg and Te form a band edge, spin–orbit coupling mixes them, which can brighten a weak or forbidden transition, though not one that parity forbids, and can shrink the spread between polarisations.", "The onsets share the error of HSE06's gap. In our tests on 150 semiconductors to which it gave 1 to 4 eV, HSE06 missed the measured gap by 0.3 eV on average, and was up to about 1 eV too narrow in ionic ones.", "The remaining notes are on the crystal's structure and ground state.", "The gap in r²SCAN is typically 20 to 30% too narrow, by our tests."], "structure": {"cell": {"a": 10.149, "b": 6.089, "c": 6.243, "beta": 127.38}, "sites": [["Ba", "4i", 0.2494, 0, 0.7503], ["Hg", "2a", 0, 0, 0], ["Te", "2d", 0, 0.5, 0.5], ["O", "4i", 0.2618, 0, 0.1935], ["O", "8j", 0.0332, 0.2774, 0.3185]], "relaxed_in": "r²SCAN", "starting_structure": "a calculated one, made by putting other elements into a structure from the Materials Project or the Crystallography Open Database and relaxing it with the learned potential PET-OMat"}, "values": {"refractive_index_at_long_wavelengths": 2.1, "electronic_permittivity": 4.4, "refractive_index_at_589_nm": 2.19, "refractive_index_at_589_nm_by_polarisation": {"along b": 2.16, "perpendicular to the ab plane": 2.18, "along a": 2.24}, "birefringence_at_long_wavelengths": 0.067, "birefringence_at_589_nm": 0.076, "abbe_number": null, "onset_of_direct_absorption_at_1_per_μm_eV": 2.74, "onset_above_band_gap_eV": 0.66, "onset_of_direct_absorption_at_10_per_μm_eV": 3.23, "direct_absorption_at_589_nm_per_μm": 0, "efficiency_of_an_ideal_solar_cell_0.5_μm_thick_by_direct_absorption_percent": 6.2}, "ground_state": {"method": "r²SCAN", "program": "dft", "energy_above_hull_meV_per_atom": 0, "magnetic_order": "none"}, "notes_on_the_results": {"notes": ["Every transition is moved up by 0.80 eV, which makes the least direct gap 2.48 eV, as in HSE06. The band gap in HSE06 is 2.08 eV, and without phonons nothing is absorbed between the two.", "The transition across r²SCAN's least direct gap, at Γ, is forbidden or nearly so: its Kane energy 2|p|²/m is under 0.01 eV. The first transition at that point whose mean Kane energy is 1 eV or more lies 0.66 eV higher.", "Some polarisation reaches 1 per μm at 2.66 eV, and at 3.11 eV all of them do, a spread of 0.44 eV. The first polarisation lies along c and the last nearly perpendicular to the bc plane, 80° apart.", "Up to 9 eV, the mean ε₂, smoothed by 0.1 eV, has peaks of 1.8 at 3.9 eV, 4.2 at 7.0 eV and 4.1 at 8.7 eV.", "The mean index rises by 0.1084 from 656 to 486 nm, for an Abbe number of 11.0, which doesn't count, since the crystal absorbs at or near those wavelengths.", "Sunlight (AM1.5G) offers 13.0 mA/cm² above the band gap of 2.08 eV, of which a film 500 nm thick on a mirror, with no reflection at its front, absorbs 3.9 by direct transitions. With only the radiative loss of a perfect absorber with that gap, a film's efficiency would be 6.2%. With so indirect a gap a real film also absorbs with a phonon's help, as silicon does, and could be far more efficient."]}, "run_times": {"this_property": ["HSE06 single point with band energies (10 atoms, 105 k-points, bands at 3 k-points): 13 s on 16 vCPUs (AMD EPYC 9R45).", "r²SCAN single point with independent-particle optics (10 atoms, 5×5×5 k-mesh, 89 bands, k·p interpolation between the k-points): 27 s on 4 vCPUs (AMD EPYC).", "r²SCAN single point with independent-particle optics (10 atoms, 5×5×5 k-mesh, 1 k-point for the optics, 26 empty bands): 11 s on 4 vCPUs (AMD EPYC).", "Together these used 6.0 vCPU-minutes."]}}